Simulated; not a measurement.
{"formula": "SrIn2As2", "space_group": "P6_3/mmc", "property": "relaxed structure and formation energy", "method": {"name": "r²SCAN+rVV10", "program": "dft", "known_error": "On compounds with a large volume per atom in our tests, it missed measured formation enthalpies by 0.06 eV per atom and volumes by 1.7% on average. Its competing phases and elements may have used any of our builds. Put on one zero, their energies agreed within 0.13 meV per atom in nine of ten, but about one magnetic run in fifty ended in another state."}, "notes": ["A learned potential took the relaxation's first steps, and DFT finished it. No distortion of lower symmetry was looked for, except any that an order of spins or orbitals brings, so the crystal may be unstable against one.", "The hull is built from a list of measured and predicted phases of these elements, in the same method. Most of those were relaxed by a learned potential and then loosely by DFT, which in a few left the potential's cell as it was.", "The formation energy is relative to fcc Sr (ferromagnetic in r²SCAN+rVV10, unlike the real metal; the moments lower that metal by about 8 meV per Sr atom), fcc In and grey As.", "The relaxed crystal is itself among the listed phases, one from the Materials Project."], "caution": "Some of these results are doubtful; see the notes after them.", "structure": {"cell": {"a": 4.229, "c": 18.13}, "sites": [["Sr", "2a", 0, 0, 0], ["In", "4f", "1/3", "2/3", 0.1733], ["As", "4f", "1/3", "2/3", 0.6087]], "relaxed_in": "r²SCAN+rVV10", "before_relaxation": {"source": "a calculated one from the Materials Project", "space_group": "P6_3/mmc", "cell": {"a": 4.259, "c": 18.205}, "sites": [["Sr", "2a", 0, 0, 0], ["In", "4f", "1/3", "2/3", 0.1731], ["As", "4f", "1/3", "2/3", 0.6088]]}}, "values": {"formation_energy_eV_per_atom": -0.797, "energy_above_hull_meV_per_atom": 0, "cohesive_energy_eV_per_atom": 3.47, "band_gap_eV": 0.1, "gap_is_direct": true, "least_direct_gap_eV": 0.1, "density_g_per_cm3": 5.52, "volume_Å3_per_atom": 28.09, "magnetic_order": "none", "dimensions_of_bonding": 3, "is_polar": false, "nearest_neighbours_Å": {"In–As": 2.71, "Sr–As": 3.14}, "neighbours": {"Sr": "6 As at 3.14 Å [SrAs₆ octahedron, angles 85 to 95°]", "In": "3 As at 2.71 Å and 1 In at 2.78 Å [InAs₃, with angles of 103°]", "As": "3 In at 2.71 Å and 3 Sr at 3.14 Å"}, "shortest_distances_of_other_pairs_Å": {"Sr–In": 3.98}, "lowest_mixture_of_other_formulas": [{"formula": "Sr3In2As4", "space_group": "Pnnm", "share_of_atoms": 0.6, "formation_energy_eV_per_atom": -1.067, "structure_is_by_analogy": true}, {"formula": "InAs", "space_group": "F-43m", "share_of_atoms": 0.267, "formation_energy_eV_per_atom": -0.36, "structure_is_from": "the Materials Project"}, {"formula": "In", "share_of_atoms": 0.133}], "energy_above_that_mixture_meV_per_atom": -61}, "notes_on_the_results": {"notes": ["With a gap as narrow as this crystal's, r²SCAN+rVV10 can put the wrong valley lowest, as it does in Ge.", "Through its 6 As, Sr shares edges with 6 Sr and 6 In, and corners with 6 In. Through its 3 As, In shares edges with 3 Sr, and corners with 3 Sr and 6 In (In–As–In 103°).", "Learned potentials relaxed some other structures of this formula and put them higher, and DFT didn't calculate them, so one may still be lower. The nearest is in space group P2/m, and is estimated to lie about 10 meV per atom higher.", "No moments survive from a start with parallel spins.", "The band gap is direct, at Γ.", "In r²SCAN+rVV10, a gap as narrow as this crystal's is often half the real one, or less."]}, "run_times": {"relaxation_and_ground_state": ["r²SCAN+rVV10 single point, 4 runs (10 atoms): from 7 s (54 k-points, spin-polarised) to 16 s (162 k-points, spin-polarised, light settings) on 4 vCPUs, summing to 44 s.", "r²SCAN+rVV10 relaxation (10 atoms, 162 k-points, 6 steps): 25 s on 4 vCPUs (Intel Xeon 6975P-C).", "r²SCAN+rVV10 single point with band energies, 3 runs (10 atoms, 243 k-points): from 7 s (bands at 3 k-points) to 28 s (bands at 96 k-points) on 4 vCPUs (Intel Xeon), summing to 49 s.", "Together these used 7.9 vCPU-minutes."]}}